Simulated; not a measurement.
{"formula": "Ba2Sr2Ca5", "space_group": "C2/m", "property": "a calculation that gave no result", "of": {"calculation": "the analysis of the shells"}, "method": {"name": "the analysis of the shells, for the crystal as relaxed in r²SCAN", "program": "dft"}, "caution": "The crystal's structure or ground state is in some doubt; see the notes after the results.", "structure": {"cell": {"a": 19.775, "b": 3.98, "c": 11.93, "beta": 101.67}, "sites": [["Ba", "4i", 0.1684, 0, 0.8819], ["Sr", "4i", 0.4905, 0, 0.6733], ["Ca", "2a", 0, 0, 0], ["Ca", "4i", 0.1702, 0, 0.5531], ["Ca", "4i", 0.1734, 0, 0.2344]], "relaxed_in": "r²SCAN", "starting_structure": "a calculated one from the Alexandria database"}, "ground_state": {"method": "r²SCAN", "program": "dft", "energy_above_hull_meV_per_atom": 72, "magnetic_order": "antiferromagnetic"}, "notes_on_the_results": {"notes": ["The DFT code has no result, since this run didn't finish.", "The remaining notes are on the crystal's structure and ground state.", "DFT often gives a metal weak moments that the real one lacks, so this one's may not be real."]}, "run_times": {"this_calculation": ["r²SCAN single point with density of states, 2 runs (18 atoms, 9×9×9 k-mesh, 17×17×17 k-mesh for the density of states, spin-polarised): 53 to 77 min each on 32 vCPUs (AMD EPYC).", "r²SCAN single point with density of states, out of memory (18 atoms, 14×14×14 k-mesh, 17×17×17 k-mesh for the density of states, spin-polarised): 57 s on 32 vCPUs (Intel Xeon).", "Together these used 70 vCPU-hours."]}}